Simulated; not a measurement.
{"formula": "Sr5Pd2Ge", "space_group": "I4/mcm", "property": "electric field gradients and quadrupole couplings", "method": {"name": "r²SCAN", "program": "our DFT code", "known_error": "These runs use our DFT code's usual PAW data, as the ground state did."}, "notes": ["The gradients are for atoms at rest. Vzz is the tensor's principal value of largest size. A coupling is the size of eQVzz/h, for the isotope's tabulated quadrupole moment Q (Stone, IAEA, INDC(NDS)-0833, 2021). A site's number counts its element's sites in the structure's order.", "The gradients are those of the magnetic state, whose order, uneven filling of the orbitals or slight distortion can give a site a gradient or an asymmetry that the structure's symmetry forbids. Where it makes a site's atoms differ, the largest is given. An NQR line leaves out the hyperfine field of that order, which would split it."], "caution": "Some of these results are doubtful; see the notes after them.", "values": {"sites": {"Sr1": {"Vzz_1e21_V_per_m2": 3.79, "asymmetry": 0.0, "isotope": "87Sr", "quadrupole_coupling_size_MHz": 27.9, "highest_NQR_line_MHz": 4.66}, "Sr2": {"Vzz_1e21_V_per_m2": 1.11, "asymmetry": 0.76, "isotope": "87Sr", "quadrupole_coupling_size_MHz": 8.19, "highest_NQR_line_MHz": 1.3}, "Pd": {"Vzz_1e21_V_per_m2": -7.37, "asymmetry": 0.14, "isotope": "105Pd", "quadrupole_coupling_size_MHz": 118, "highest_NQR_line_MHz": 35.1}, "Ge": {"Vzz_1e21_V_per_m2": 1.52, "asymmetry": 0.0, "Vzz_axis": "along c (towards a neighbouring Sr)", "isotope": "73Ge", "quadrupole_coupling_size_MHz": 7.2, "highest_NQR_line_MHz": 1.2}}}, "structure": {"cell": {"a": 8.19, "c": 15.124}, "sites": [["Sr", "4c", 0, 0, 0], ["Sr", "16l", 0.1732, 0.6732, 0.1414], ["Pd", "8h", 0.3817, 0.8817, 0], ["Ge", "4a", 0, 0, 0.25]], "relaxed_in": "r²SCAN", "starting_structure": "a calculated one from the Alexandria database"}, "ground_state": {"method": "r²SCAN", "program": "our DFT code", "energy_above_hull_meV_per_atom": 33, "magnetic_order": "ferromagnetic", "kind_of_order_is_decided_in_this_method": false}, "notes_on_the_results": {"notes": ["The gradient at Pd is what is left of large parts that cancel. In our repeats of gradients over 0.3 × 10²¹ V/m² that passed our other checks, our DFT code's and VASP's sizes differed by over a quarter at 3 of 36 sites of Pd.", "At Sr1, Sr2 and Pd, a coarser mesh of k-points may change the gradient by up to a quarter, or by 0.04 × 10²¹ V/m² where it is small.", "The remaining notes are on the crystal's structure and ground state.", "The magnetic order is undecided, since no order with opposed spins was tried. DFT often gives a metal weak moments that the real one lacks, so this one's may not be real."]}, "run_times": {"this_property": ["Our DFT code, r²SCAN single point with electric field gradients (16 atoms, 432 k-points, spin-polarised): 89 s on 16 vCPUs (Intel Xeon).", "Our DFT code, r²SCAN single point with electric field gradients on a coarser k-mesh as a check (16 atoms, 200 k-points, spin-polarised): 4.5 min on 4 vCPUs (Intel Xeon).", "Together these used 42 vCPU-minutes."]}}